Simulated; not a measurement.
{"formula": "CaC2", "space_group": "I4/mmm", "property": "effective masses", "method": {"name": "r²SCAN without spin–orbit coupling or phonons, as the bare bands' conductivity masses, averaged over each edge's carriers at 300 K", "program": "The DFT code and BoltzTraP2 26.3.1", "known_error": "In our tests against HSE06 with spin–orbit coupling, r²SCAN's mean masses were 8% off for the electrons of 12 semiconductors and 13% off for the holes of nine, which were mostly too light."}, "notes": ["A carrier's mass is the harmonic mean over directions.", "The distance to the next band is the least at one k-point, among the states within 0.1 eV of the edge.", "Coordinates of k are in the reciprocal axes of the conventional cell.", "The remaining notes are on the crystal's structure and ground state.", "The gap in r²SCAN is typically 20 to 30% too narrow, by our tests."], "structure": {"cell": {"a": 3.867, "c": 6.392}, "sites": [["Ca", "2a", 0, 0, 0], ["C", "4e", 0, 0, 0.4021]], "relaxed_in": "r²SCAN", "starting_structure": "a calculated one from the Materials Project"}, "values": {"electron_mass_mₑ": 0.46, "electron_masses_by_direction_mₑ": {"in the ab plane": 0.57, "along c": 0.33}, "electron_density_of_states_mass_mₑ": 0.86, "effective_density_of_conduction_states_at_300_K_per_cm3": 2e+19, "conduction_bottom_at": "zone-boundary point k = (0.5, 0.5, 0)", "distance_to_the_next_conduction_band_eV": 4.52, "hole_mass_mₑ": 2.8, "hole_masses_by_direction_mₑ": {"in the ab plane": 2.4, "along c": 4.0}, "hole_density_of_states_mass_mₑ": 3.9, "effective_density_of_valence_states_at_300_K_per_cm3": 1.9e+20, "valence_top_at": "near k = (0, 0, 0.92)", "distance_to_the_next_valence_band_eV": 1.33}, "ground_state": {"method": "r²SCAN", "program": "dft", "energy_above_hull_meV_per_atom": 94, "magnetic_order": "none"}, "run_times": {"this_property": ["r²SCAN single point with band energies, 7 runs (3 atoms, 200 k-points): from 1 s (bands at 1 k-point) to 3 s (bands at 320 k-points) on 4 vCPUs (AMD EPYC), summing to 14 s.", "BoltzTraP2, band interpolation and Boltzmann transport (3 atoms, 2 bands, 584 irreducible k-points): 38 s on 4 vCPUs (AMD EPYC).", "Together these used 3.5 vCPU-minutes."]}}